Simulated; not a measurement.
{"formula": "La2Sc4Sn3O2", "space_group": "I4/mmm", "property": "magnetic ground state among collinear orders", "method": {"name": "r²SCAN", "program": "dft", "known_error": "On metals with no moment on V to Ni or in an f shell in our tests, it told rightly whether a magnet has a net moment or is an antiferromagnet in 4 of 7, gave moments to 7 of 18 that have no magnetic order, and made weak magnets' moments several times too large. Its competing phases and elements may have used any of our builds. Put on one zero, their energies agreed within 0.13 meV per atom in nine of ten, but about one magnetic run in fifty ended in another state."}, "notes": ["The moments are spins alone, and a site's is that within a sphere whose radius is about 0.4 of its atom's shortest bond.", "The values with spin–orbit coupling rest on a further run, with no atom moved and the spins started along c. All the others leave it out.", "The polarisation is averaged over about 0.1 eV.", "r²SCAN can give a metal moments that are too large, or that the real one lacks, and can choose the wrong order."], "caution": "Some of these results are doubtful; see the notes after them.", "values": {"magnetic_order": "ferromagnetic", "kind_of_order_is_decided_in_this_method": false, "net_moment_μB_per_formula_unit": 1.53, "magnetisation_T": 0.072, "site_moments_μB": {"La": 0.12, "Sc": 0.07}, "spin_polarisation_at_fermi_level_percent": 7, "with_spin_orbit": {"net_spin_moment_μB_per_formula_unit": 1.75}, "without_it_on_the_same_k_points": {"net_spin_moment_μB_per_formula_unit": 1.75}, "list_of_orders": [{"order": "parallel spins", "energy_meV_per_magnetic_atom": 0}, {"order": "no moments", "energy_meV_per_magnetic_atom": 26}]}, "structure": {"cell": {"a": 4.447, "c": 25.079}, "sites": [["La", "4e", 0, 0, 0.3051], ["Sc", "8g", 0, 0.5, 0.0791], ["Sn", "2a", 0, 0, 0], ["Sn", "4e", 0, 0, 0.1646], ["O", "4e", 0, 0, 0.4134]], "relaxed_in": "r²SCAN", "starting_structure": "a calculated one from the Alexandria database"}, "ground_state": {"method": "r²SCAN", "program": "dft", "energy_above_hull_meV_per_atom": 56}, "notes_on_the_results": {"notes": ["A rougher run with slight opposed spins ended close enough in energy to parallel spins that those may not be the lowest, so the kind of order isn't decided.", "By their coarse meshes of k-points, the list's energies can be several meV off.", "The pairs that O bridges at over 140° are Sc–O–Sc at 4.45 Å (170°).", "This is the lowest state found from six collinear starts. The list's distances and energies, per La or Sc atom, are from rougher runs with fewer k-points, on the structure relaxed from parallel spins. With the two compared states relaxed and with the full k-points, the best other state lies 19.4 meV per La or Sc atom higher. One rougher run, whose opposed spins are slight within the atomic spheres, ended 5.4 meV per La or Sc atom above parallel spins, and isn't counted among the other states. So parallel spins may lead by less or not at all."]}}